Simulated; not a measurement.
{"step": "Ir(chd)* → Ir* + chd*", "abbreviations": {"chd": "1,3-cyclohexadiene, C6H8"}, "face": "Ir(111)", "about": "Part of a network of reactions for the thermal atomic layer deposition of Ir on itself. The slab was cut from the crystal at rev-vdW-DF2's lattice (a = 3.859 Å), and is 11.1 Å thick, with its lowest 67% of atoms held. In rev-vdW-DF2's tests of this slab with Cl, CO and an adatom, a finer k-mesh than the energies' moved an energy of adsorption by up to 0.02 eV (1.0%), a wider cell (where the site was the same) by 0.05 eV (2.3%), and more held layers by 0.06 eV (2.9%), where the percentages are of those energies' mean size.", "method": "Plane-wave PAW DFT in our DFT code. rev-vdW-DF2 made the structures and vibrations, from starts that learned potentials proposed, and r²SCAN+rVV10, optB88-vdW and RPBE are single points on those structures. optB88-vdW is close kin to rev-vdW-DF2, so their agreement shows little, and RPBE has no dispersion, so it binds large fragments too weakly. A star marks what is adsorbed. Each fragment is alone in its cell on a clean face, where a film that grows is crowded and rough. Energies are electronic, with no zero-point energy unless they say so. The slab is Ir96, with its lowest 64 atoms held, in a cell of 1.03 nm² by 30 Å, with a dipole correction. Its k-mesh is 2×2 shifted for structures and 3×3 shifted for energies, which are extrapolated from a Gaussian smearing of 0.2 eV. Each energy had a search for lower electronic states. rev-vdW-DF2's also tested for a magnet, and the other methods have spin only where it found one. Wavenumbers are with the slab held still, so by the reduced mass the stretch of a bond to one of its atoms is too low, by up to about half where that atom is much the lighter. Reactants and products are each at their lowest found, and apart, from runs that aren't among those timed here. Atoms count as bonded within 1.22 times the sum of their covalent radii plus 0.1 Å, and hollows of different stacking aren't told apart.", "search": "The learned potential PET-MAD began 64 scans, and refined the lowest, which it also tried at 24 other places. Another learned potential climbed from 32 copies of the lowest tops. DFT tried 2 of the lowest paths, and a lower one may exist. Moves between sites and conformers are taken to be faster than the step. One calculator jumped between all these structures, which is the likely cause of any warning on its trajectory's energy.", "known_errors": ["Against 15 barriers of small molecules on Ru, Rh, Ir and NiAl, derived from measurements (three are those of functionals that match molecular beams, one of them RPBE), the mean absolute error was 0.41 eV (46% of the mean size) in rev-vdW-DF2, 0.50 (55%) in r²SCAN+rVV10, 0.35 (39%) in optB88-vdW and 0.16 (18%) in RPBE. On average rev-vdW-DF2 put the 7 from the gas 0.56 eV (77%) too low, the 5 splittings on the surface 0.29 eV (31%) too low and the 3 recombinations 0.28 eV (22%) too high. In rev-vdW-DF2, 29 differences between them of over 0.2 eV (0.87 on average) were 58% off, and 86% had the right sign. So rev-vdW-DF2 missed our pass mark (0.2 eV and 25%, with differences under 50% off and 85% right in sign). RPBE met it. Trends between faces are barely tested. No measured case had a halogen, a precursor or a large ligand, or was on Mo or a silicide.", "In all 26 whole reactions that were checked against tabulated enthalpies (of metal halides, carbonyls and RuO₄), all four methods put the way from the gaseous precursor to the film too far uphill, by a mean 1.6 to 1.9 eV a molecule (47% to 57% of the mean size). Their spread doesn't show this error, and how it's shared among the steps is unknown.", "A random 162 steps were searched again on PET-MAD alone, about three times as hard and from another seed. In rev-vdW-DF2 its top was over 0.1 eV lower (about 14% of a typical barrier) in 24, and that much higher in 11. Only 10 of the lower ones were converged saddles that lead to the products, and those were at most 0.5 eV lower.", "As a test of the program alone, VASP made r²SCAN+rVV10 single points on the same structures for 1099 steps of smaller fragments without spin. Its barriers differed from our DFT code's by a mean 0.004 eV (0.6% of their mean size), and by at most 0.03."], "outcome": "The top is a saddle that was converged on DFT's forces, with a negative curvature along its mode. DFT relaxations from its two sides gave the structures before and after it. Those could stop at 0.05 eV/Å, so either may be a shelf and no true minimum. It's the highest point of a path of several stages, not all of which DFT followed.", "top_above_the_reactants_eV": {"rev-vdW-DF2": 1.07, "r²SCAN+rVV10": 1.05, "optB88-vdW": 1.18, "RPBE": 1.94, "range": "0.89 eV, 68% of their mean size (0.13 eV without RPBE)"}, "reaction_energy_eV": {"rev-vdW-DF2": 0.49, "r²SCAN+rVV10": 0.46, "optB88-vdW": 0.56, "RPBE": 1.3, "range": "0.84 eV, 120% of their mean size (0.10 eV without RPBE)", "signs": "agree"}, "rates": {"about": "By transition-state theory, at kT/h over the highest in free energy of the top and the two sides, with no tunnelling, diffusion or count of equivalent paths. Where two fragments meet, a constant is per site, and is to be multiplied by both coverages. The adsorbate's atoms vibrate harmonically on a rigid slab, with imaginary modes and those under 50 cm⁻¹ raised to that, which understates the entropy of what is loosely bound.", "°C": [200, 300, 400], "forward": {"rev-vdW-DF2_zero_point_change_to_the_top_eV": -0.15, "rev-vdW-DF2_prefactor_over_the_top_at_300_°C_per_s": "1.0e+11", "log10_rate_constant_per_s": {"rev-vdW-DF2": [1.2, 2.9, 4.1], "r²SCAN+rVV10": [1.4, 3.1, 4.3], "optB88-vdW": [0.1, 2.0, 3.3], "RPBE": [-8.0, -4.7, -2.4], "range": [9.4, 7.8, 6.7], "range_without_RPBE": [1.3, 1.1, 1.0]}}, "backward": {"rev-vdW-DF2_zero_point_change_to_the_top_eV": -0.1, "rev-vdW-DF2_prefactor_over_the_top_at_300_°C_per_s": "4.2e+12", "log10_rate_constant_per_s": {"rev-vdW-DF2": [7.6, 8.5, 9.1], "r²SCAN+rVV10": [7.4, 8.3, 9.0], "optB88-vdW": [7.1, 8.1, 8.8], "RPBE": [6.9, 7.9, 8.6], "range": [0.7, 0.6, 0.5], "range_without_RPBE": [0.5, 0.4, 0.3]}}}, "in_rev-vdW-DF2": {"apart": {"Ir(chd)*": "Ir to 3 Ir", "Ir*": "Ir to 3 Ir", "chd*": "C to 1 Ir (×4)"}, "along_the_path": {"before": {"eV_against_the_top_on_the_structures_mesh": -0.41, "parting_Ir1–C14_Å": 2.05, "bonded": "Ir to 3 Ir; C to 1 Ir (×3)"}, "top": {"eV_against_the_top_on_the_structures_mesh": 0.0, "parting_Ir1–C14_Å": 2.14, "bonded": "Ir to 4 Ir; C to 1 Ir (×4)"}, "after": {"eV_against_the_top_on_the_structures_mesh": -0.35, "parting_Ir1–C14_Å": 3.12, "bonded": "Ir to 3 Ir; C to 1 Ir (×4)"}}, "at_the_top": {"bonds_to_the_slab_Å": {"Ir1–Ir(s)": [2.45, 2.45, 2.93, 3.0], "C2–Ir(s)": [2.24], "C4–Ir(s)": [2.17], "C6–Ir(s)": [2.15], "C14–Ir(s)": [2.42]}, "own_bonds_Å": {"C2–C4": 1.48, "C4–C6": 1.5, "C6–C8": 1.53, "C8–C11": 1.53, "Ir1–C14": 2.14, "C2–C14": 1.45, "C11–C14": 1.52, "Ir1–H15": 1.85, "C14–H15": 1.21}, "bader_charge_e": -0.15, "bader_charges_e": {"Ir1": 0.03, "C2": -0.09, "C4": -0.08, "C6": -0.08, "C8": 0.05, "C11": 0.04, "C14": -0.16}, "work_function_eV": {"clean": 5.75, "with_it": 4.52}, "d_band_centre_of_the_bonded_atoms_when_clean_eV": -2.13, "largest_move_of_a_slab_atom_Å": 0.16, "wavenumbers_cm-1": "128i 87 101 124 143 191 203 241 275 340 425 499 532 574 700 790 819 840 869 878 919 937 976 1006 1053 1073 1087 1142 1164 1228 1237 1278 1295 1315 1341 1379 1412 1919 2588 2874 2935 2949 2954 2962 2970", "structure_Å": "Ir1 0.00 0.00 1.94; C2 0.80 -2.97 2.17; H3 1.82 -2.62 2.35; C4 0.64 -4.44 2.11; H5 1.36 -5.00 2.74; C6 -0.79 -4.89 2.17; H7 -0.84 -5.96 2.44; C8 -1.64 -4.08 3.16; H9 -2.68 -4.44 3.14; H10 -1.24 -4.30 4.17; C11 -1.62 -2.57 2.94; H12 -2.38 -2.30 2.16; H13 -1.96 -2.04 3.84; C14 -0.26 -2.04 2.52; H15 0.17 -1.23 3.31; Ir(s) 0.05 -2.39 0.14; Ir(s) -1.50 -0.06 0.00; Ir(s) 0.01 2.27 0.09; Ir(s) 1.52 -0.08 0.02; Ir(s) 1.36 -4.82 0.10; Ir(s) -1.38 -4.81 0.11"}}, "run_times": ["a search for a fragment's poses with the learned potential PET-MAD (111 atoms): 308 s on 16 vCPUs (AMD EPYC).", "a search for a step's saddles with the learned potential PET-MAD (111 atoms): 4,192 s on 16 vCPUs (AMD EPYC).", "rev-vdW-DF2 search for a saddle and its ends in our DFT code, with the learned potential PET-MAD choosing the steps (111 atoms): 7,689 s on 16 vCPUs (AMD EPYC).", "rev-vdW-DF2 relaxation of a slab in our DFT code (96 atoms): 58 s on 16 vCPUs (AMD EPYC).", "rev-vdW-DF2 single point on a slab in our DFT code, with a search for lower electronic states, 3 runs (96 to 111 atoms): 37 to 518 s each on 16 vCPUs (AMD EPYC).", "r²SCAN+rVV10 single point on a slab in our DFT code, with a search for lower electronic states, 2 runs (96 to 111 atoms): 271 to 276 s each on 16 vCPUs (AMD EPYC).", "optB88-vdW single point on a slab in our DFT code, with a search for lower electronic states, 2 runs (96 to 111 atoms): 70 to 89 s each on 16 vCPUs (AMD EPYC).", "RPBE single point on a slab in our DFT code, with a search for lower electronic states, 2 runs (96 to 111 atoms): 52 to 89 s each on 16 vCPUs (AMD EPYC).", "searches for saddles and their ends with a learned potential, and not DFT (111 atoms): 16 s on one shared H100.", "rev-vdW-DF2 force constants of an adsorbate by finite differences in our DFT code, 3 runs (111 atoms): 695 to 1,027 s each on 16 vCPUs (AMD EPYC)."]}